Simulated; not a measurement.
{"formula": "Sc2SeS2", "space_group": "Immm", "property": "Seebeck coefficient against doping and temperature", "of": {"carriers": "electrons"}, "method": {"name": "Boltzmann equation at a constant relaxation time, on HSE06's bands with spin–orbit coupling, as our own script fitted them to its levels and r²SCAN's", "program": "The DFT code and BoltzTraP2 26.3.1"}, "notes": ["BoltzTraP2 interpolated the bands from 326 k-points that symmetry leaves distinct, and misses further points near the edges by about 1 meV.", "Each mass is that of one parabolic band with as many electrons and the same conductivity or Seebeck coefficient.", "The values without an axis are for grains of all orientations side by side.", "While one sign of carrier conducts, the coefficient depends on how the relaxation time changes with energy, and not on its length. The second set of values has scattering in proportion to the density of states, which in doped crystals missed measurements by more, nearly always falling short, and sometimes had the wrong sign.", "Doping only moves the Fermi level in the static crystal's bands, which is crude at 10²¹ per cm³. Phonon drag and polarons are left out, and whether the crystal can be so doped or so heated isn't calculated.", "The remaining notes are on the crystal's structure and ground state.", "The gap in r²SCAN is typically 20 to 30% too narrow, by our tests."], "caution": "Some of these results are doubtful; see the notes after them.", "values": {"net_doping_per_cm3": [1e+18, 1e+19, 1e+20, 1e+21], "seebeck_coefficient_microvolt_per_K": {"300 K": [-435, -244, -111, -66], "600 K": [-585, -390, -224, -113], "900 K": [-683, -486, -301, -148]}, "seebeck_coefficient_with_scattering_by_density_of_states_microvolt_per_K": {"300 K": [-371, -182, -28, -28], "600 K": [-469, -273, -96, -39], "900 K": [-546, -349, -164, -62]}, "seebeck_coefficient_by_axis_microvolt_per_K": {"a": {"300 K": [-435, -244, -104, -60], "600 K": [-572, -378, -210, -106], "900 K": [-668, -471, -286, -139]}, "b": {"300 K": [-434, -245, -136, -86], "600 K": [-630, -437, -275, -140], "900 K": [-736, -539, -350, -177]}, "c": {"300 K": [-435, -245, -121, -63], "600 K": [-594, -399, -233, -107], "900 K": [-687, -490, -303, -142]}}, "conductivity_over_relaxation_time_1e18_per_ohm_m_s": {"300 K": [0.059, 0.58, 5.4, 39], "600 K": [0.051, 0.5, 4.7, 37], "900 K": [0.043, 0.43, 4.1, 35]}, "conductivity_over_relaxation_time_by_axis_1e18_per_ohm_m_s": {"a": {"300 K": [0.12, 1.2, 10, 62], "600 K": [0.096, 0.95, 8.6, 60], "900 K": [0.076, 0.75, 7.1, 56]}, "b": {"300 K": [0.018, 0.18, 1.7, 22], "600 K": [0.019, 0.19, 1.9, 22], "900 K": [0.02, 0.2, 2.1, 22]}, "c": {"300 K": [0.042, 0.42, 3.9, 33], "600 K": [0.038, 0.38, 3.6, 30], "900 K": [0.034, 0.33, 3.3, 28]}}, "fermi_level_above_the_conduction_band_bottom_eV": {"300 K": [-0.06, 0.0, 0.11, 0.27], "600 K": [-0.2, -0.08, 0.06, 0.26], "900 K": [-0.37, -0.19, -0.01, 0.23]}, "conductivity_mass_in_electron_masses": {"300 K": [0.48, 0.48, 0.53, 0.73], "600 K": [0.55, 0.56, 0.6, 0.76], "900 K": [0.65, 0.66, 0.68, 0.8]}, "seebeck_mass_in_electron_masses": {"300 K": [0.63, 0.65, 0.88, 2.2], "600 K": [1.0, 1.0, 1.3, 2.1], "900 K": [1.5, 1.5, 1.6, 2.0]}, "highest_power_factor_over_relaxation_time_1e10_W_per_m_K2_s": {"300 K": 17, "600 K": 47, "900 K": 77}, "doping_at_that_power_factor_per_cm3": {"300 K": 8e+20, "600 K": 1e+21, "900 K": 1e+21}, "seebeck_coefficient_at_that_power_factor_microvolt_per_K": {"300 K": -72, "600 K": -115, "900 K": -148}, "with_a_coefficient_of_at_least_100_microvolt_per_K": {"highest_power_factor_over_relaxation_time_1e10_W_per_m_K2_s": {"300 K": 9.3}, "doping_at_that_power_factor_per_cm3": {"300 K": 2e+20}, "seebeck_coefficient_at_that_power_factor_microvolt_per_K": {"300 K": -100}}, "gap_of_these_bands_eV": 2.08}, "structure": {"cell": {"a": 3.765, "b": 5.112, "c": 11.86}, "sites": [["Sc", "4i", 0, 0, 0.1631], ["Se", "2b", 0, 0.5, 0.5], ["S", "4j", 0.5, 0, 0.3098]], "relaxed_in": "r²SCAN", "starting_structure": "a calculated one, made by putting other elements into a structure from the Materials Project or the Crystallography Open Database and relaxing it with the learned potential PET-OMat"}, "ground_state": {"method": "r²SCAN", "program": "dft", "energy_above_hull_meV_per_atom": 13, "magnetic_order": "none"}, "notes_on_the_results": {"notes": ["The bands are r²SCAN's, corrected by a fit to HSE06's own levels at 63 k-points. Near the edges the fit misses a point that is left out of it by about 2 meV, on average.", "The bands have a gap of 2.08 eV, against a gap of 1.54 eV in r²SCAN with spin–orbit coupling.", "Within 0.3 eV of their bottom, the conduction bands have minima at the zone-boundary point k = (0, 0, 1) (one valley), at a point near k = (0.31, 0, 0.99) (2 valleys, 0.14 eV higher) and at the zone-boundary point k = (0.5, 0, 0.5) (2 valleys, 0.21 eV higher). Here k is in the reciprocal axes of the conventional cell. Valleys with a barrier of under 15 meV between them count as one.", "The highest power factor is sought among the dopings of 10¹⁷ to 10²¹ per cm³ that give the coefficient the carriers' own sign, and leave the Fermi level within 0.5 eV of the gap. At 900 K it is still rising at one of those limits. At 300 K its coefficient is under 100 μV/K in size, so the carriers' own conduction of heat would leave a poor thermoelectric."], "on_the_method": {"known_error": "In our only tests with gaps over 1 eV in r²SCAN, on three oxides and TiCoSb, whose gaps reach 2.2 eV, it fell short of all 14 measured coefficients, typically by a third."}}, "run_times": {"this_property": ["r²SCAN+SOC single point with band energies, 3 runs (5 atoms, 72 k-points): from 7 s (bands at 65 k-points) to 17 s (bands at 193 k-points) on 16 vCPUs (AMD EPYC), summing to 33 s.", "r²SCAN+SOC single point with band energies, 3 runs (5 atoms, 72 k-points): from 6 s (bands at 10 k-points) to 10 s (bands at 15 k-points) on 4 vCPUs, summing to 24 s.", "Gaussian-process model of a hybrid's correction to the bands, 3 runs: 1 to 2 s each on 4 vCPUs, summing to 4 s.", "HSE06+SOC single point with band energies, 2 runs (5 atoms, 48 k-points, light settings): 35 s (bands at 20 k-points) and 50 s (bands at 28 k-points) on 16 vCPUs (AMD EPYC).", "BoltzTraP2, band interpolation and Boltzmann transport (5 atoms, 5 bands, 326 irreducible k-points): 5 s on 4 vCPUs (Intel Xeon).", "BoltzTraP2, band interpolation and search for valleys (5 atoms, 5 bands, 326 irreducible k-points): 4 s on 4 vCPUs (Intel Xeon).", "Together these used 34 vCPU-minutes."]}}